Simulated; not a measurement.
{"formula": "Ba3Sn2", "space_group": "P4_32_12", "property": "point defect", "of": {"defect": "N on Sn's site"}, "method": {"name": "HSE06 supercell at one k-point, with the atoms held where r²SCAN left them after a search in PBEsol, and corrected for its size", "program": "VASP 6.6.1, with our DFT code for the band gap and the permittivities, and pydefect 0.10.1 for the correction"}, "notes": ["Charges from +1 to −1 were calculated, in a supercell of 80 atoms whose images lie 13.4 Å apart. There, at one mean-value k-point, away from Γ, VASP relaxed 13 defect structures with PBEsol, and then, with r²SCAN, the best at each charge that the defect held. A relaxation stops, often at its first step in the second functional, once it is predicted to gain under 4 meV more in the first or 8 meV in the second, and that gain is counted. One that runs out of steps may have up to 50 meV left. The size correction (after Kumagai and Oba) uses a static permittivity of 27 to 28 by axis.", "Only the nearest neighbours are listed, so longer bonds may be left out."], "structure": {"cell": {"a": 6.68, "c": 18.021}, "sites": [["Ba", "4a", 0.1765, 0.1765, 0], ["Ba", "8b", 0.0834, 0.3411, 0.386], ["Sn", "8b", 0.0851, 0.1723, 0.7974]], "relaxed_in": "r²SCAN", "starting_structure": "a calculated one from the Materials Project"}, "values": {"host_band_gap_eV": 0.75, "stable_charges": [1, -1], "transition_levels": [{"charges": "+1/-1", "above_valence_band_eV": 0.53, "below_conduction_band_eV": 0.22}]}, "ground_state": {"method": "r²SCAN", "program": "our DFT code", "energy_above_hull_meV_per_atom": 0, "magnetic_order": "none"}, "notes_on_the_results": {"notes": ["VASP then ran HSE06 on three of the defect's structures and on the perfect cell, with the atoms held. Those are the states that were stable in r²SCAN or might become so, and the hybrid hasn't tested any other charge. The valence-band top is the perfect cell's highest level, moved by r²SCAN's step from its k-point to the true top, and the gap of 0.8 eV is HSE06's by our DFT code. These values leave out spin–orbit coupling, which narrows the ground state's gap by 0.03 eV.", "As the Fermi level rises through the gap, the defect's charge goes from +1 to −1. (+1/−1) lies 0.53 eV above the valence-band top and 0.22 eV below the conduction-band bottom. It takes more than one electron at once (negative U), and there the charge 0 lies 0.20 eV higher by a hydrogen-like estimate.", "Counting from the valence-band top, the study from r²SCAN's energies, in the same gap, has (+1/−1) at 0.49 eV.", "At a charge of +1, it has 1 Sn at 2.11 Å and 2 Ba at 2.54 Å, where Sn had 1 Sn at 2.97 Å and 2 Ba at 3.55 Å (of which 1 Ba is now 4.08 Å away), and lies 1.8 Å off the site, and one Sn atom has moved 2.4 Å towards the defect's site. At a charge of −1, it has 5 Ba at 2.57 to 3.05 Å, where Sn had 1 Sn at 2.97 Å and 2 Ba at 3.55 Å (of which 1 Sn is now 4.54 Å away), and lies 1.7 Å off the site, and one Ba atom has moved 1.2 Å towards the defect's site.", "The remaining notes are on the crystal's structure and ground state.", "At its size, the gap in r²SCAN is typically 20 to 40% too narrow, by our tests, and can be under half the real one."], "on_the_method": {"known_error": "Twenty donors' levels were 0.13 eV from measured ones on average, but the eight deeper than 0.1 eV were 0.3 off and the worst 1.2."}}, "run_times": {"this_property": ["Our DFT code, r²SCAN single point (20 atoms, 16 k-points): 16 s on 4 vCPUs (Intel Xeon 6975P-C).", "Our DFT code, r²SCAN single point (20 atoms, 50 k-points): 36 s on 4 vCPUs (Intel Xeon 6975P-C).", "Our DFT code, HSE06 single point with band energies (20 atoms, 16 k-points, bands at 4 k-points): 4.9 min on 32 vCPUs (AMD EPYC).", "Our DFT code, r²SCAN single point with band energies (20 atoms, 36 k-points, bands at 4 k-points): 48 s on 4 vCPUs (Intel Xeon 6975P-C).", "Our DFT code, r²SCAN DFPT Γ-point phonons, permittivity and Born charges with their ground state (20 atoms, 50 k-points, further k-points of its own for the field's response): 5.9 min on 16 vCPUs (AMD EPYC).", "pydefect, finite-size charge corrections, 13 runs: 2 to 3 s each on 4 vCPUs, summing to 30 s.", "Its runs, timed or not, include those on the perfect crystal, and the semilocal search for the defect's structures."]}}